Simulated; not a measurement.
{"formula": "LiAg4Cl7", "space_group": "Cm", "property": "magnetic ground state among collinear orders", "method": {"name": "r²SCAN", "program": "dft", "known_error": "On oxides and halides that come out as metals without a U in our tests, it told rightly whether a magnet has a net moment or is an antiferromagnet in 25 of 44, and gave moments to 32 of 38 that have no magnetic order. Its competing phases and elements may have used any of our builds. Put on one zero, their energies agreed within 0.13 meV per atom in nine of ten, but about one magnetic run in fifty ended in another state."}, "notes": ["The moments are spins alone, and a site's is that within a sphere whose radius is about 0.4 of its atom's shortest bond.", "A label such as Ag2 counts that element's sites, in the structure's order.", "Without a U, r²SCAN can turn an insulating oxide or halide with moments into a metal.", "r²SCAN can give a metal moments that are too large, or that the real one lacks, and can choose the wrong order."], "caution": "Some of these results are doubtful; see the notes after them.", "values": {"magnetic_order": "ferromagnetic", "kind_of_order_is_decided_in_this_method": false, "net_moment_μB_per_formula_unit": 1.05, "magnetisation_T": 0.045, "site_moments_μB": {"Ag2": 0.19, "Ag4": 0.23, "Cl2": 0.17, "Cl3": 0.11, "Cl5": 0.08, "Cl7": 0.13}, "spin_polarisation_at_fermi_level_percent": -64, "list_of_orders": [{"order": "parallel spins", "energy_meV_per_magnetic_atom": 0}, {"order": "spins opposed in none of the Ag2–Ag2 pairs at 3.66 Å, none of the Ag2–Ag4 pairs at 4.10 Å, none of the Ag2–Ag2 pairs at 6.39 Å and all of the Ag2–Ag4 pairs at 8.94 Å", "energy_meV_per_magnetic_atom": 0.1}, {"order": "spins opposed in none of the Ag2–Ag2 pairs at 3.66 Å, all of the Ag2–Ag4 pairs at 4.10 Å, all of the Ag2–Ag2 pairs at 6.39 Å and none of the Ag2–Ag4 pairs at 8.94 Å", "energy_meV_per_magnetic_atom": 0.9}, {"order": "spins opposed in all of the Ag2–Ag2 pairs at 3.66 Å, half of the Ag2–Ag4 pairs at 4.10 Å, half of the Ag2–Ag2 pairs at 6.39 Å and none of the Ag2–Ag4 pairs at 8.94 Å", "energy_meV_per_magnetic_atom": 9.4}]}, "structure": {"cell": {"a": 12.241, "b": 3.658, "c": 12.491, "beta": 104.93}, "sites": [["Li", "2a", 0, 0, 0], ["Ag", "2a", 0.1307, 0, 0.4423], ["Ag", "2a", 0.2306, 0, 0.8701], ["Ag", "2a", 0.4287, 0, 0.5984], ["Ag", "2a", 0.7982, 0, 0.1738], ["Cl", "2a", 0.0707, 0, 0.6666], ["Cl", "2a", 0.1862, 0, 0.2339], ["Cl", "2a", 0.4064, 0, 0.0945], ["Cl", "2a", 0.4866, 0, 0.3887], ["Cl", "2a", 0.6223, 0, 0.9558], ["Cl", "2a", 0.7799, 0, 0.5213], ["Cl", "2a", 0.8558, 0, 0.8246]], "relaxed_in": "r²SCAN", "starting_structure": "a calculated one from the Alexandria database"}, "ground_state": {"method": "r²SCAN", "program": "dft", "energy_above_hull_meV_per_atom": 47}, "notes_on_the_results": {"notes": ["By their coarse meshes of k-points, the list's energies can be several meV off.", "The polarisation is averaged over about 0.1 eV, and is negative since it favours the minority spin.", "The crystal's relaxation moved far from the starting structure.", "The magnetic order is undecided, since the lowest states are too close to rank with confidence. One of them has opposed spins and no net moment, and the values are for another.", "This is the lowest state found from 16 collinear starts. The list's distances and energies, per magnetic atom, are from rougher runs with fewer k-points, on the structure relaxed from parallel spins. With the full k-points, and relaxed only where that promised a gain, the best other state lies 0.3 meV per magnetic atom higher. The list leaves out further states, from +1.2 up. The atoms that count as magnetic here are half of the Ag."]}}